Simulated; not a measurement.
{"formula": "Tl2BaMnBr6", "space_group": "P2_1/c", "property": "magnetic ordering temperature, exchange couplings and magnons", "method": {"name": "r²SCAN+U+rVV10 (U = 1.7 eV on Mn) fit to collinear orders' energies, with a classical Monte Carlo", "program": "The DFT code and UppASD 6.0.2", "known_error": "On oxides and fluorides with a U it was mostly too low, and came within a quarter of the measured ordering temperature for 7 of 9 in our first test but only 1 of 11 in a second, where it gave 0.1 to 2 times the measured one, and it was far too high for a ferromagnetic iodide."}, "notes": ["These values belong to the calculated collinear order, which may well not be the real one, and another order would have others.", "The couplings are from the energies of collinear orders, with the relaxed crystal held. 13 runs were made, in cells of up to 40 atoms. The k-meshes have 8 to 18 points.", "The Curie–Weiss temperature is much rougher than an ordering temperature, and can have the wrong sign where couplings compete.", "With the same couplings, quantum spins S would have mean-field and Curie–Weiss temperatures (S + 1)/S times as large as these classical ones.", "With a U the couplings and magnons may still be too strong. Classical spins order too low, which can hide that in the temperature.", "The values leave out spin–orbit coupling.", "The remaining notes are on the crystal's structure and ground state.", "In our tests on five chlorides and bromides, the gap in r²SCAN with a U was up to 1.5 eV too narrow.", "With spin–orbit coupling a gap in r²SCAN+U+rVV10 is usually too narrow, so it needn't be nearer the real one than the gap without.", "r²SCAN+U+rVV10 can choose the wrong magnetic order, or give one to a crystal that really has none."], "caution": "Some of these results are doubtful; see the notes after them.", "values": {"neel_temperature_K": null}, "structure": {"cell": {"a": 7.304, "b": 8.301, "c": 13.349, "beta": 124.42}, "sites": [["Tl", "4e", 0.2902, 0.0924, 0.749], ["Ba", "2a", 0, 0, 0], ["Mn", "2d", 0.5, 0, 0.5], ["Br", "4e", 0.1433, 0.0413, 0.2714], ["Br", "4e", 0.2396, 0.6606, 0.0497], ["Br", "4e", 0.4158, 0.2121, 0.0633]], "relaxed_in": "r²SCAN+U+rVV10 (U = 1.7 eV on Mn)", "starting_structure": "a calculated one from the Alexandria database"}, "ground_state": {"method": "r²SCAN+U+rVV10", "program": "dft", "energy_above_hull_meV_per_atom": 65, "magnetic_order": "antiferromagnetic", "kind_of_order_is_decided_in_this_method": false}, "notes_on_the_results": {"notes": ["The fit is too poor for any of the figures below to be given as a value. Such a misfit comes from couplings of more than two spins, from orbitals that are filled differently in different orders, or from longer couplings than could be fitted.", "They are fitted to E = −Σ J e·e over pairs of unit vectors, so a positive J favours parallel spins. There are 4 couplings, out to 8.3 Å, which take in those of longer bonds. Of the couplings, 3 are too small to tell from none, and taken as none. The fit misses the energies by 0.23 meV per spin, where those energies span 0.79 meV per spin. The spins are Mn 5.0 μB, by the orders' net moments.", "The chief couplings in meV, each with the first atom's number of such neighbours and how their spins lie: Mn–Mn −0.11 (4 at 7.75 Å, half opposed).", "All of one atom's couplings add up to: Mn 0.00 meV. In such a sum each counts as positive where it favours this order. In the model, parallel spins lie 0.22 meV per spin above this order, with the structure held.", "Cooled in UppASD, the model ends in a spiral or canted state, 0.22 meV per spin below this order. In that state the Mn–Mn pairs at 7.75 Å that are parallel in this order have a mean cosine of −1.00. The gain is under twice what the fit misses its own energies by, so it doesn't show which state is really lower.", "In a classical Monte Carlo (UppASD) the cooled state orders at 0.70 K, against 1.7 K in mean field. That state isn't the collinear order that was calculated. In one direction its order has next to no stiffness, since its layers or chains are hardly coupled or since couplings cancel, and a lone layer or chain of such spins never quite orders. So the Monte Carlo's figure is only an estimate: the temperature at which the order spreads across the finite sample that was simulated, or across one of its layers. Whether and where the real crystal orders would depend on its anisotropy and on quantum fluctuations, which are left out. The Curie–Weiss temperature is −1.7 K for these classical spins.", "The remaining notes are on the crystal's structure and ground state.", "The magnetic order is undecided, since the lowest states are too close to rank with confidence. The spins lie 7.3 Å or more apart and hardly couple, so they would be paramagnetic at all but the lowest temperatures.", "The gap depends on the order: in r²SCAN+U+rVV10 and on the same k-points, another state, with a net moment of 5.0 μB per formula unit, has a gap that is 0.18 eV narrower.", "The ground state's band edges weren't searched for again with spin–orbit coupling, so its gap with that may be too wide."]}, "run_times": {"this_property": ["r²SCAN+U+rVV10 single point, 13 runs (spin-polarised): from 10 s (20 atoms, 18 k-points) to 25 s (40 atoms, 8 k-points) on 16 vCPUs (Intel Xeon), summing to 4.0 min.", "UppASD, classical Heisenberg Monte Carlo temperature scan with the model's ground state (4 spins and 8 couplings per cell, supercells of some thousands of spins): 5.7 min on 16 vCPUs (AMD EPYC).", "Together these used 2.6 vCPU-hours."]}}